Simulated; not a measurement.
{"formula": "Cu2HgGeTeS3", "space_group": "Cm", "property": "lattice thermal conductivity", "of": {"temperature_K": 600}, "method": {"name": "the phonons' Boltzmann equation with three-phonon, four-phonon and isotope scattering, and wave-like tunnelling between branches, on forces from r²SCAN", "program": "The DFT code, phono3py 4.13 and FourPhonon 1.3, with our own scripts for the force constants", "known_error": "In our tests near 300 K, some in PBEsol, crystals that were too anharmonic for this method or had imaginary modes came out at 0.3 to 4 times the measured value."}, "notes": ["Te and S are ordered here on sites with like surroundings, over which a real sample may mix them at random. The conductivity is the ordered model's. Scattering by disorder is left out, so the disordered alloy's may be several times lower, above all where it mixes unlike masses.", "Wavevectors q are in the reciprocal axes of the conventional cell.", "The values leave out spin–orbit coupling.", "The remaining notes are on the crystal's structure and ground state.", "r²SCAN puts Cu's and Ag's filled d levels too high, so such a compound's gap is typically 0.6 to 1.1 eV too narrow, and can close."], "caution": "Some of these results are doubtful; see the notes after them.", "structure": {"cell": {"a": 8.054, "b": 8.013, "c": 6.686, "beta": 125.65}, "sites": [["Cu", "4b", 0, 0.223, 0], ["Hg", "2a", 0.4894, 0, 0.4715], ["Ge", "2a", 0.9614, 0, 0.4617], ["Te", "2a", 0.3535, 0, 0.764], ["S", "2a", 0.8818, 0, 0.7364], ["S", "4b", 0.3461, 0.2755, 0.2049]], "relaxed_in": "r²SCAN", "starting_structure": "a calculated one from the Open Quantum Materials Database"}, "values": {"conductivity_W_per_m_K": null}, "ground_state": {"method": "r²SCAN", "program": "dft", "energy_above_hull_meV_per_atom": 73, "magnetic_order": "none"}, "notes_on_the_results": {"notes": ["The conductivity isn't settled, since in displacements as large as thermal motion's at 600 K the cubic forces are 32.5% of the harmonic ones, and we trust force constants of the lattice at rest only up to 30%. The fitted force constants give no imaginary phonon.", "Its phonons' widths are on average 10.5% of their frequencies, where we trust this perturbation theory only up to 8%. Without four-phonon scattering, whose calculated rates are unsure once they are so high, the mean width would be 6.3%. The solution itself came to 0.61 W/(m K), as a mean over directions. That and the figures below may be far off, and count as no values. In our tests, crystals that were too anharmonic mostly came out at 0.4 to 0.9 times their measured conductivities, but CuI at 4 times. The force constants were fitted to the forces in 178 randomly displaced supercells, without the long-range forces of Born charges, for which the crystal's gap in r²SCAN is too narrow.", "By direction, the solution came to 0.64 W/(m K) along a, 0.69 along b and 0.54 along c, and its principal values are 0.49, 0.64 and 0.69. The lowest lies 1° from the normal to a and b.", "The heat capacity is 1.86 MJ/(m³ K). In displacements as large as classical thermal motion's, the cubic forces are 33% of the harmonic ones. The strongest bonds set that figure, which says little of a loosely held atom. Over all the modes, most of which carry little heat, the phonons' widths are on average 10.5% of their frequencies, and would be 6.3% without four-phonon scattering. Four-phonon collisions make 40% of the scattering of those that carry the heat.", "Half of the heat is carried by phonons below 25 cm⁻¹, and nine tenths below 84, in a spectrum that reaches 359 and whose widest gap runs from 167 to 209. Half is carried by free paths of over 17 nm, in modes that hold 0.29% of the heat capacity. Half is carried by phonons that are faster than 1.7 km/s, and half by those that live longer than 8.4 ps. These medians follow whichever modes still carry the heat, so more scattering can raise them.", "By frequency, in steps of 20 cm⁻¹ from zero, the shares of the heat are 37, 29, 14, 8, 4 and 4%, with 4% above 120. By branch, counted from the lowest at each wavevector, the first 6 carry 28, 27, 13, 9, 6 and 4%, and the other 18 together 14%.", "These are the 8 modes with the largest shares of the heat on this mesh of 1,458 wavevectors, each with its number of equivalent wavevectors, its frequency, speed and lifetime, and their joint share: branch 1 at q = (0, 1/9, 0), ×2, 7 cm⁻¹, 1.6 km/s, 150 ps, 4.0%; branch 1 at q = (1/9, 1/9, 0), ×4, 14 cm⁻¹, 2.2 km/s, 36 ps, 3.8%; branch 2 at q = (1/9, 0, 0), ×2, 11 cm⁻¹, 2.0 km/s, 69 ps, 3.6%; branch 1 at q = (1/9, 1/9, −1/9), ×4, 13 cm⁻¹, 2.0 km/s, 35 ps, 3.3%; branch 2 at q = (0, 1/9, 1/9), ×4, 17 cm⁻¹, 2.0 km/s, 28 ps, 2.4%; branch 2 at q = (0, 1/9, 0), ×2, 11 cm⁻¹, 2.3 km/s, 38 ps, 2.2%; branch 3 at q = (1/9, 0, 0), ×2, 24 cm⁻¹, 3.9 km/s, 10 ps, 2.2%; branch 2 at q = (1/9, 1/9, 0), ×4, 17 cm⁻¹, 2.1 km/s, 21 ps, 2.1%. The modes nearest Γ also stand for the longer waves that the mesh misses, so their shares, and those of the lowest frequencies, depend on the mesh. The four-phonon rates are sampled at random, so the lifetime and share of a mode that is scattered mostly that way can be far off.", "It would be 67% higher without four-phonon scattering, the same with one isotope of each element, and 1% lower by relaxation times, which treat every collision as resisting the flow. Tunnelling between modes gives 25% of it, or 0.15 W/(m K), which is left out of the shares of the heat above. Our own correction for the longest sound waves, which phono3py's mesh samples poorly, gives 12% of the conductivity. In grains of 100 nm, whose walls scatter every phonon, it is 0.50 W/(m K), or 82% as much. Of the heat in those grains, tunnelling aside, half is carried below 30 cm⁻¹ and nine tenths below 99, and the lowest three branches carry 59%. With the bulk crystal's tunnelling, the conductivity within such a grain is 0.53 W/(m K) along a, 0.56 along b and 0.46 along c. Tunnelling isn't calculated again for the mean values without four-phonon scattering, with one isotope of each element and in grains, but is held at 0.15 W/(m K).", "By the fitted force constants, the lowest optical mode at Γ is 35 cm⁻¹, moving the atoms mostly along b, with 57% of its kinetic energy on Hg, 21% on Cu and 17% on Te; and the lowest mode of the waves that double the cell, at q = (0, 0, 1/2), is 27 cm⁻¹, moving the atoms mostly along b, with 81% of its kinetic energy on Hg. Under 40 cm⁻¹ the fit can be off by tens of cm⁻¹, and can hide a weak instability.", "At 600 K its phonons are strongly damped. Heat then also shifts their frequencies, which is left out, and can change the value by a third or more.", "A separate calculation of its harmonic spectrum, by frozen waves, found no imaginary mode at its own wavevectors."]}, "run_times": {"this_property": ["Drawing of randomly displaced supercells: 1 s on 4 vCPUs (Intel Xeon).", "r²SCAN single point, 182 runs: from 16 s (24 atoms, 36 k-points) to 67 s (40 atoms, 60 k-points) on 16 vCPUs (AMD EPYC), summing to 83 min.", "phono3py and FourPhonon, phonon Boltzmann transport with three-phonon scattering and randomly sampled four-phonon processes, after a fit of force constants to given forces (8 atoms, 1,458 three-phonon q-points): 5.0 min on 16 vCPUs (Intel Xeon).", "Together these used 23 vCPU-hours."]}}